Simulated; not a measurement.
{"property": "core-level binding energies and their shifts (XPS)", "surface": "bare Co(0001)", "species": "What this step leaves on the surface.", "step": "Dissociative adsorption, on bare Co(0001): HfCl₄ dissociates at its bond to Cl", "equation": "HfCl₄ → HfCl₃* + Cl*", "notation": "A star marks what is bound to the surface.", "molecules": ["HfCl₄, hafnium tetrachloride"], "structure_from": "r²SCAN+rVV10 in our DFT code relaxed it, after a search with a learned potential. In that functional the step's energy is -2.23 eV, where a negative one is downhill. That doesn't show that the step occurs, and the product may have lower forms.", "series": ["Core levels after a step on several surfaces: HfCl₄ dissociates at its bond to Cl, changing the surface", "Core levels after a step on bare Co(0001): MCl₄ dissociates at its bond to Cl, changing the central atom M", "Core levels after a step on bare Co(0001): HfL₄ dissociates at its bond to L, changing the ligand L"], "slab": "The slab was cut from the bulk crystal, with 4 atomic layers. The lowest 2 are held at the bulk's places. Here its cell has 64 Co, Hf and 4 Cl in all, on 0.84 nm², which makes 1.19 of the added species per nm².", "definition": "A binding energy is the energy that takes one electron out of that atom's core shell, with the other electrons relaxed and the nuclei held, as in the main line of an X-ray photoelectron spectrum (XPS). It counts from the Fermi level. For a shift from a gas, the clean face's work function is added. A shift is this line less the other, so that a positive one is a higher binding energy. Its initial-state part is the change in the depth of the shell's Kohn–Sham level without a hole, and its final-state part is the rest, which is negative where the hole is better screened. Satellites, multiplets and vibrations are left out.", "method": "Plane-wave PAW DFT in VASP 6.6.1, in r²SCAN, RPBE and PBEsol, all on that one structure, with a cutoff of 450 eV, real-space projectors, Gaussian smearing of 0.15 eV, a shifted 3×3 mesh, and the Coulomb kernel cut off across the vacuum. The PAW files are Co, Hf_sv_GW and Cl_GW. Each energy is the difference of two self-consistent total energies, with and without the hole (ΔSCF). The hole is spherical and has no spin, and the rest of the core is frozen. The runs are spin-polarised, with a free moment. The electron goes to the Fermi level. Our own classical correction, for a charge and its mirror image with the calculated dipole, takes out the repulsion of the hole's periodic images. Charges are Bader's, from critic2, and count the hole's own. They're only a rough guide to a shift, since a hole makes its atom's basin swell, and the border between two atoms of one element moves easily. So a species' gain of Bader electrons overstates what the hole draws from the slab, most of all where its atom is bonded to the surface. A bond here is a distance within about 0.4 Å of the sum of two covalent radii.", "scale": "The calculation gives only differences, so each functional is made to match one measured line of each element, which no shift depends on: Hf 4f7/2 at 14.2 eV from the Fermi level in hafnium (as given by the X-Ray Data Booklet); Cl 2p3/2 at 207.39 eV in HCl gas (as given by Beach, 1985); Co 2p3/2 at 778.06 eV from the Fermi level in CoTe₂ (as given by Shelke et al., 2025).", "known_errors": "Our lab check was on faces of metals, clean and with atoms or small molecules. r²SCAN missed 19 measured shifts of the substrate's own top atoms by 0.07 eV on average, or 20% of their mean size (RPBE by 0.06 eV and PBEsol by 0.06 eV), and by 0.1 at most, and had the right sign in 15 of the 15 of 0.2 eV or more. It missed 34 binding energies by 0.20 eV on average, or 0.05% (RPBE by 0.26 eV and PBEsol by 0.27 eV), and by 0.7 at most. In a change of those from one species or surface to another it missed by 0.29 eV, or 23% of the changes' mean size. That met our own marks. It had no case like this one, with such a species on this sort of substrate, so these values' errors may be larger. A transition metal's own line in a compound is less sure: r²SCAN missed 6 measured shifts of Ti, Cr, Fe and Co between gases by 0.45 eV on average, or 18% (HSE06 by 0.30 eV). The scale of Hf and Co is set in a metallic crystal, and carries over to other materials less well. On such scales r²SCAN's binding energies of gases were off from measurements by -0.1 to +0.1 eV for Sn, -1.2 to -0.3 eV for Ti, -1.1 to -0.3 eV for Cr, +0.3 to +0.4 eV for Fe and +0.2 to +0.9 eV for Co (at most 0.3%), and no other element was tested. A distance between such a line and another element's has that error too, and shifts between like compounds should be surer. On the molecules by which we chose the PAW files, r²SCAN's shifts differed on average from those of all-electron PySCF, whose whole core relaxes, by 0.04 eV for Hf (2%; 3 molecules; 0.25 eV in the final-state part alone), 0.09 eV for Cl (3%; 7 molecules; 0.03 eV in the final-state part alone) and 0.04 eV for Co (5%; 2 molecules; 0.17 eV in the final-state part alone). In tests on Al, Cu or Ru, a line moved by 0.02 eV on average and 0.07 at most with the holes twice as far apart, at the same coverage (6 holes, in PBEsol); by 0.01 eV on average and 0.02 at most with a finer k-mesh (6 holes, in PBEsol); by 0.04 eV on average and 0.14 at most with a cutoff of 600 eV and exact projectors (6 holes, in r²SCAN). At the top of a tall species the holes' distance moved one by 0.11 eV. No thicker slab of a metal was tested. No shift of a surface species from a free molecule was checked against measurements, and such a one also has the error of the face's vacuum level. The lines are for this coverage, and include the field of the species in the other cells. In three PBEsol tests outside metals, a quarter of the coverage moved a line by 0.14 to 0.37 eV, or 14 to 27% of the species' change to the vacuum level. A line also depends on its structure: bonds 0.02 Å shorter moved one molecule's Hf 4f by 0.22 eV.", "substrate": {"about": "Its own lines are of a hole in a supercell of 36 atoms of the bulk crystal, at the slab's calculated lattice. The scales' crystals have lattices of their own, so even a pure metal's line can differ a little from the one that sets its scale.", "binding_energy_eV": {"Co 2p3/2": {"r²SCAN": 778.42, "RPBE": 778.29, "PBEsol": 778.35}}, "clean_face's_work_function_eV": {"r²SCAN": 5.01, "RPBE": 4.78, "PBEsol": 5.1}, "work_function_with_the_species_in_r²SCAN_eV": 4.95}, "lines": [{"line": "Hf 4f7/2", "atom": "Hf1", "which_is": "Hf in Cl3Hf, bonded to 3 Cl, and to 2 Co of the surface", "atoms_like_it_with_itself": 1, "bond_lengths_ang": {"Cl": [2.35, 2.36, 2.38], "surface Co": [2.36, 3.13]}, "height_over_the_clean_face's_outermost_heavy_atom_ang": 2.2, "binding_energy_eV": {"r²SCAN": 15.78, "RPBE": 15.63, "PBEsol": 15.54}, "shifts": [{"from": "free HfCl4's Hf bonded to 4 Cl", "eV": {"r²SCAN": -3.48, "RPBE": -3.5, "PBEsol": -3.24}, "initial-state_part_in_r²SCAN_eV": -0.57, "final-state_part_in_r²SCAN_eV": -2.91}], "in_r²SCAN": {"bader_charge_without_and_with_the_hole_e": [2.0, 1.68], "species'_gain_of_bader_electrons_with_the_hole": 1.12, "moment_without_and_with_the_hole_muB": [-0.3, -0.41], "correction_for_the_hole's_images_already_included_eV": 0.0}}, {"line": "Cl 2p3/2", "atom": "Cl2", "which_is": "Cl, bonded to 3 Co of the surface", "atoms_like_it_with_itself": 1, "bond_lengths_ang": {"surface Co": [2.31, 2.35, 2.37]}, "height_over_the_clean_face's_outermost_heavy_atom_ang": 1.9, "binding_energy_eV": {"r²SCAN": 198.64, "RPBE": 198.66, "PBEsol": 198.7}, "shifts": [{"from": "free HfCl4's Cl bonded to Hf", "eV": {"r²SCAN": -2.47, "RPBE": -2.58, "PBEsol": -2.34}, "initial-state_part_in_r²SCAN_eV": 0.46, "final-state_part_in_r²SCAN_eV": -2.93}], "in_r²SCAN": {"bader_charge_without_and_with_the_hole_e": [-0.55, -0.04], "species'_gain_of_bader_electrons_with_the_hole": 0.58, "correction_for_the_hole's_images_already_included_eV": -0.01}}, {"line": "Cl 2p3/2", "atom": "Cl3", "which_is": "Cl in Cl3Hf, bonded to Hf, and to Co of the surface", "atoms_like_it_with_itself": 1, "bond_lengths_ang": {"Hf": [2.38], "surface Co": [2.62]}, "height_over_the_clean_face's_outermost_heavy_atom_ang": 2.8, "binding_energy_eV": {"r²SCAN": 198.89, "RPBE": 198.88, "PBEsol": 198.87}, "shifts": [{"from": "free HfCl4's Cl bonded to Hf", "eV": {"r²SCAN": -2.22, "RPBE": -2.36, "PBEsol": -2.17}, "initial-state_part_in_r²SCAN_eV": 0.24, "final-state_part_in_r²SCAN_eV": -2.46}], "in_r²SCAN": {"bader_charge_without_and_with_the_hole_e": [-0.62, -0.01], "species'_gain_of_bader_electrons_with_the_hole": 0.61, "correction_for_the_hole's_images_already_included_eV": -0.03}}, {"line": "Cl 2p3/2", "atom": "Cl4", "which_is": "Cl in Cl3Hf, bonded to Hf", "atoms_like_it_with_itself": 2, "bond_lengths_ang": {"Hf": [2.35]}, "height_over_the_clean_face's_outermost_heavy_atom_ang": 3.0, "binding_energy_eV": {"r²SCAN": 198.76, "RPBE": 198.74, "PBEsol": 198.72}, "shifts": [{"from": "free HfCl4's Cl bonded to Hf", "eV": {"r²SCAN": -2.36, "RPBE": -2.51, "PBEsol": -2.32}, "initial-state_part_in_r²SCAN_eV": -0.05, "final-state_part_in_r²SCAN_eV": -2.31}], "in_r²SCAN": {"bader_charge_without_and_with_the_hole_e": [-0.62, 0.01], "species'_gain_of_bader_electrons_with_the_hole": 0.63, "range_of_the_like_atoms'_initial-state_shifts_from_this_one_eV": [0.0, 0.09], "correction_for_the_hole's_images_already_included_eV": -0.05}}, {"line": "Co 2p3/2", "atom": "Co5", "which_is": "surface Co bonded to 9 Co, and to Cl and Hf of the species", "atoms_like_it_with_itself": 1, "bond_lengths_ang": {"Co": "2.46 to 2.51", "species Cl": [2.62], "species Hf": [3.13]}, "height_over_the_clean_face's_outermost_heavy_atom_ang": 0.1, "doubt": "The atom has a moment, so its measured line is split by the hole's spin, and this is only about the mean of those parts.", "binding_energy_eV": {"r²SCAN": 778.32, "RPBE": 778.12, "PBEsol": 778.18}, "shifts": [{"from": "the substrate's own line", "eV": {"r²SCAN": -0.1, "RPBE": -0.17, "PBEsol": -0.17}, "initial-state_part_in_r²SCAN_eV": -0.14, "final-state_part_in_r²SCAN_eV": 0.04}], "in_r²SCAN": {"bader_charge_without_and_with_the_hole_e": [0.08, -0.03], "moment_without_and_with_the_hole_muB": [1.86, 0.52], "correction_for_the_hole's_images_already_included_eV": 0.0}}, {"line": "Co 2p3/2", "atom": "Co6", "which_is": "surface Co bonded to 9 Co, and to Cl of the species", "atoms_like_it_with_itself": 3, "bond_lengths_ang": {"Co": "2.39 to 2.53", "species Cl": [2.31]}, "height_over_the_clean_face's_outermost_heavy_atom_ang": 0.0, "doubt": "The atom has a moment, so its measured line is split by the hole's spin, and this is only about the mean of those parts.", "binding_energy_eV": {"r²SCAN": 778.27, "RPBE": 778.09, "PBEsol": 778.15}, "shifts": [{"from": "the substrate's own line", "eV": {"r²SCAN": -0.15, "RPBE": -0.2, "PBEsol": -0.2}, "initial-state_part_in_r²SCAN_eV": -0.15, "final-state_part_in_r²SCAN_eV": 0.0}], "in_r²SCAN": {"bader_charge_without_and_with_the_hole_e": [0.13, 0.0], "moment_without_and_with_the_hole_muB": [1.84, 0.51], "correction_for_the_hole's_images_already_included_eV": 0.0}}, {"line": "Co 2p3/2", "atom": "Co7", "which_is": "surface Co bonded to 9 Co, and to Hf of the species", "atoms_like_it_with_itself": 1, "bond_lengths_ang": {"Co": "2.33 to 2.48", "species Hf": [2.36]}, "height_over_the_clean_face's_outermost_heavy_atom_ang": -0.1, "doubt": "The atom has a moment, so its measured line is split by the hole's spin, and this is only about the mean of those parts.", "binding_energy_eV": {"r²SCAN": 778.53, "RPBE": 778.38, "PBEsol": 778.41}, "shifts": [{"from": "the substrate's own line", "eV": {"r²SCAN": 0.11, "RPBE": 0.08, "PBEsol": 0.05}, "initial-state_part_in_r²SCAN_eV": -0.11, "final-state_part_in_r²SCAN_eV": 0.22}], "in_r²SCAN": {"bader_charge_without_and_with_the_hole_e": [-0.51, -0.51], "moment_without_and_with_the_hole_muB": [1.37, 0.26], "correction_for_the_hole's_images_already_included_eV": 0.0}}], "agreement_of_the_functionals": {"shifts_whose_sign_they_agree_on": 5, "shifts_whose_sign_they_disagree_on": 0, "other_shifts_within_0.1_eV_of_zero_in_one_or_more": 2, "their_mean_span": "0.15 eV, or 10% of the shifts' mean size"}, "clean_face's_top_atoms'_binding_energies_in_r²SCAN_eV": ["Co bonded to 9 Co, 0.0 Å deep: 778.28", "Co bonded to 12 Co, 1.9 Å deep: 778.47"], "structure": {"about": "In Å, with z along the outward normal. The atoms with lines are numbered, and the rest of the species and the slab's nearest atoms follow.", "cell_ang": [[9.853, 0.0, 0.0], [-4.927, 8.533, 0.0], [0.0, 0.0, 19.0]], "atoms": ["Hf1 0.00 0.00 0.00", "Cl2 2.56 3.00 -0.34", "Cl3 -1.29 -1.93 0.52", "Cl4 2.19 -0.35 0.77", "Co5 -1.14 -2.03 -2.09", "Co6 2.53 4.39 -2.19", "Co7 0.08 0.10 -2.36", "Cl -1.10 1.97 0.70", "Co 1.35 0.82 -4.18", "Co -1.17 0.83 -4.19", "Co 0.07 -1.36 -4.19", "Co 3.81 2.21 -2.16", "Co 1.29 2.20 -2.17", "Co 3.77 5.08 -4.12", "Co 1.31 5.06 -4.17", "Co 2.55 2.94 -4.12", "Co 1.31 6.50 -2.27", "Co 2.53 0.06 -2.17", "Co 1.31 -2.04 -2.26", "Co -1.15 2.21 -2.13", "Co 0.06 4.36 -2.26", "Co -2.39 0.10 -2.27", "Co -2.36 -1.34 -4.14", "Co 0.10 -4.17 -2.25", "Co 0.08 2.92 -4.13", "Co 2.54 -1.32 -4.15", "Co 0.07 -5.60 -4.16", "Co 1.32 -3.47 -4.17"]}, "run_times": ["the ground state of a slab in VASP, in PBEsol and then RPBE and then r²SCAN (69 atoms): 5,789 s on 16 vCPUs (AMD EPYC).", "a core hole of a slab in VASP, in PBEsol and then RPBE and then r²SCAN, 7 runs (69 atoms): 4,121 to 9,463 s each on 16 vCPUs (AMD EPYC)."]}